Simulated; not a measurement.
{"formula": "Ti2Ir3Zn", "space_group": "P4/mmm", "property": "orbital make-up of the electronic states", "method": {"name": "r²SCAN, with Löwdin's projections of the states", "program": "our DFT code", "known_error": "In our tests on 61 crystals, our DFT code and VASP agreed within 0.05 eV on a centre and 1 point on a share nine times in ten, but another choice of orbitals often changes a share by 10 to 60% of itself, and typically moves a centre by 0.1 eV, or by 0.3 for an early metal's d and 0.7 for a metal's p."}, "notes": ["Our DFT code projects the states on free atoms' orbitals, made orthogonal by Löwdin's method, and our own script averages over energy, so counts and shares are approximate.", "A shell's centre is the mean energy of the middle 80% of its filled states, over all its element's atoms, and its marks are the means around their 10% and 90% points. Its count includes its share of the bonds, so a formally empty shell has one too.", "In our tests against measurement (in arXiv:1505.05245 and arXiv:2007.11150), r²SCAN put the d states of Zn and Cd 1.6 to 3.2 eV too high.", "Energies are from the Fermi level, and states are counted down to −12 eV, or −17 for Ti 3d and Zn 3d. A shell may have gaps between its marks, so its centre is a mean and needn't be a level. Weight in a distant band can pull a mark far out, and the centre too.", "Densities of states are of both spins, and are converged to about 5%, except beside narrow peaks and in dips. Those at the Fermi level are averaged over about 0.1 eV, so beside a steep edge they take in its tail.", "The rest of the states lies in shells that aren't named, such as most elements' outer s, or in no orbital, as between the atoms. Most metals' empty p shells aren't projected on, so their neighbours' counts and shares take in part of that weight.", "These states are calculated without spin–orbit coupling, which would split Ir 5d."], "caution": "The crystal's structure or ground state is in some doubt; see the notes after the results.", "values": {"filled_shells": {"Ti 3d": {"electrons_per_atom": 2.8, "centre_eV": -3.2, "lower_mark_eV": -5.4, "upper_mark_eV": -0.7}, "Ir 5d": {"electrons_per_atom": 8.1, "centre_eV": -3.46, "lower_mark_eV": -5.5, "upper_mark_eV": -1.6}, "Zn 3d": {"electrons_per_atom": 10.0, "centre_eV": -7.39, "lower_mark_eV": -7.8, "upper_mark_eV": -6.1}}, "states_at_the_fermi_level_per_eV_per_atom": 0.62, "mean_states_per_eV_per_atom_in_ranges_from_the_fermi_level": {"−1.5 to 0 eV": 0.41, "−0.3 to 0 eV": 0.5, "0 to 0.3 eV": 0.69, "0 to 1.5 eV": 0.92}, "shares_at_the_fermi_level_percent": {"Ti 3d": 53, "Ir 5d": 33, "the rest": 14}, "states_at_the_fermi_level_per_eV_per_atom_of_its_element": {"Ti 3d": 0.97, "Ir 5d": 0.4, "Zn 3d": 0.008}}, "structure": {"cell": {"a": 2.974, "c": 9.824}, "sites": [["Ti", "2g", 0, 0, 0.1758], ["Ir", "1c", 0.5, 0.5, 0], ["Ir", "2h", 0.5, 0.5, 0.3336], ["Zn", "1b", 0, 0, 0.5]], "relaxed_in": "r²SCAN", "starting_structure": "a calculated one from the Alexandria database"}, "ground_state": {"method": "r²SCAN", "program": "our DFT code", "energy_above_hull_meV_per_atom": 68, "magnetic_order": "none"}, "notes_on_the_results": {"notes": ["Within 1.5 eV of the Fermi level the density of states, per eV and atom and averaged over about 0.1 eV, is highest (1.29) at +0.95 eV. Within 1.5 eV of the Fermi level it is lowest (0.18) at −0.70 eV.", "The remaining notes are on the crystal's structure and ground state.", "Started from a learned potential's guess instead, DFT relaxes the crystal into another form, with space group P4/mmm and 14.48 Å³ per atom, which is 10 meV per atom lower, and which the energy above the hull doesn't count."]}, "run_times": {"this_property": ["Our DFT code, r²SCAN single point with density of states (6 atoms, 576 k-points, 3,388-point k-mesh for the density of states): 32 s on 4 vCPUs (AMD EPYC)."]}}